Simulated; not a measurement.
{"material": "Fe(110) on Ga₂O₃(11−20) (corundum structure)", "family": "metal films on oxides and halides", "design": {"metal": "Fe(110)", "substrate": "alpha-Ga2O3(11-20)"}, "interface": "Fe(110) on Ga₂O₃(11−20) (corundum structure)", "metal_structure": "bcc", "model": "A clean film on a clean face, at 0 K. It is strained to a common cell with at least six of its atoms to a layer, and never to a smaller one or a multiple of that, even where the two lattices match, so it usually meets the face at many different sites. The work of adhesion is the work to part them, or twice the metal's surface energy if that is less. The contact angle follows from it by the Young–Dupré equation.", "method": "r²SCAN+rVV10 with PAW at 450 eV, in the DFT code. The learned potential PET-MAD searched for the face's reconstruction and the film's placing, and DFT relaxed the lowest that it found, with the ceramic's lower half held and the film's outer layers rigid. There is no dipole correction. Each material's crystal and surface energy, and an insulator's band edges, were calculated once beforehand, and aren't among this design's timed runs.", "check_against_measurements": {"summary": "The work of adhesion was compared with published wetting, mostly read at second hand (Harding 1970, Ogino 1973, Li 1992, Gladkikh 2015, and others). Nearly all is of liquid drops, whose works were divided by 0.78, the median ratio of the liquids' measured tensions to the calculated surface energies. On 46 pairs, changes were 0.73 J/m² off, against 0.84 for predicting none, but changes of substrate alone were no better than predicting none, and Fe, Co and Ni on silica came out about 1 J/m² too low. So the least change is supported only for a change of metal. A single contact angle, fitted to all pairs, does better, at 0.60. Pairs that reacted in the laboratory were left out, though some are allowed here, such as Ti on MgO. The angle was not scored, and the height and the barrier are unchecked. Three pairs that were found later, on Y₂O₃ and BaTiO₃, were missed by 0.4 to 0.6 J/m², and leave those figures nearly as they are. Only 16 of the listed crystals were compared, so the rest are unchecked, as are films of Sb, Bi and compounds.", "properties": {"work of adhesion": {"bar": "missed, with an error in a change of 0.73 J/m² where at most 0.45 was allowed, and 73% of signs right where 80% were needed", "least_change_taken_as_resolved": "0.8 J/m²"}}, "failed": {"a work of adhesion's change between two substrates": "an error in a change of 0.68 J/m², against a bar of 0.45 and 0.60 for predicting no change"}}, "warnings": ["A barrier below about 1 eV may be no barrier at all, since r²SCAN's Fermi level stops near its own conduction edge, which lies up to 0.8 eV below HSE06's.", "PET-MAD has no spin and distorts iron films, so this placing is little better than random. A defect left in the film can lower the work by about 0.25 J/m².", "The pair was screened for reactions by a potential with no spin, which can miss this metal's."], "work_of_adhesion_J_per_m2": 2.18, "work_to_part_J_per_m2": 2.18, "work_to_part_before_sides_relax_J_per_m2": 3.46, "work_to_part_by_PET_MAD_J_per_m2": 2.31, "given_back_as_sides_relax_J_per_m2": {"film": 0.11, "ceramic": 1.17}, "contact_angle_degrees": 103, "metal_surface_energy_J_per_m2": 2.84, "ceramic_surface_energy_mean_of_both_faces_J_per_m2": 1.89, "first_layer_above_highest_ceramic_atom_angstrom": 1.63, "first_layer_to_nearest_ceramic_atom": {"Fe–O": {"least_angstrom": 1.9, "mean_angstrom": 2.26, "film_atoms": 13, "film_atoms_near_the_least": 10, "near_means_within_angstrom": 0.35}, "Fe–Ga": {"least_angstrom": 2.46, "mean_angstrom": 2.86, "film_atoms": 13, "film_atoms_near_the_least": 5, "near_means_within_angstrom": 0.35}}, "in_the_top_angstrom_of_a_cell_of_the_bare_face": "3 O and 4 Ga", "area_angstrom2": 77.0, "film_principal_strains": [0.0426, -0.0143], "angle_as_laid_between_film_shortest_in_plane_bond_and_face_shortest_repeat_degrees": 41.5, "k_mesh": [3, 3, 1], "electron_barrier_with_HSE06_edges_eV": 0.8, "ceramic_HSE06_gap_on_its_mesh_eV": 4.76, "barrier_range_over_the_middle_atoms_eV": 0.39, "barrier_definition": "The bulk's HSE06 conduction edge, lined up on the electrostatic potential at the slab's middle atoms, less the slab's r²SCAN+rVV10 Fermi level. The range is the span of those atoms' line-ups. That span is between single sites of a thin, relaxed slab, and isn't the mean's error. In 173 test designs the innermost atoms alone moved the mean by at most about 0.25 eV.", "bulk_HSE06_and_r2SCAN_edges_seconds_on_16_CPUs": 32, "structure_relaxed_by_PET_MAD": {"cell_angstrom": [[-6.801, 5.29, 0.0], [-7.752, -5.29, 0.0], [0.0, 0.0, 27.443]], "elements": ["O", "O", "O", "O", "O", "O", "Ga", "Ga", "Ga", "Ga", "Ga", "Ga", "Ga", "Ga", "O", "O", "O", "O", "O", "O", "O", "O", "O", "O", "O", "O", "Ga", "Ga", "Ga", "Ga", "Ga", "Ga", "Ga", "Ga", "O", "O", "O", "O", "O", "O", "O", "O", "O", "O", "O", "O", "Ga", "Ga", "Ga", "Ga", "Ga", "Ga", "Ga", "Ga", "O", "O", "O", "O", "O", "O", "O", "O", "O", "O", "O", "O", "Ga", "Ga", "Ga", "Ga", "Ga", "Ga", "Ga", "Ga", "O", "O", "O", "O", "O", "O", "Fe", "Fe", "Fe", "Fe", "Fe", "Fe", "Fe", "Fe", "Fe", "Fe", "Fe", "Fe", "Fe", "Fe", "Fe", "Fe", "Fe", "Fe", "Fe", "Fe", "Fe", "Fe", "Fe", "Fe", "Fe", "Fe", "Fe", "Fe", "Fe", "Fe", "Fe", "Fe", "Fe", "Fe", "Fe", "Fe", "Fe", "Fe", "Fe", "Fe", "Fe", "Fe", "Fe", "Fe", "Fe", "Fe", "Fe", "Fe", "Fe", "Fe", "Fe", "Fe"], "positions_angstrom": [[-2.686, 0.122, 5.504], [-9.963, 0.122, 5.504], [-4.162, 2.652, 5.604], [-4.638, -2.638, 5.604], [-6.798, 3.568, 5.5], [-7.274, -1.722, 5.5], [-2.669, 1.766, 6.456], [-9.946, 1.766, 6.456], [-8.388, -0.619, 6.34], [-1.111, -0.619, 6.34], [-11.469, -0.894, 6.15], [-4.193, -0.894, 6.15], [-6.005, 2.159, 6.355], [-6.481, -3.13, 6.355], [-10.149, -1.77, 7.215], [-2.872, -1.77, 7.215], [-8.414, -3.926, 6.819], [-7.938, 1.364, 6.819], [-5.316, 0.319, 6.999], [-12.593, 0.319, 6.999], [-5.347, 2.706, 8.026], [-5.823, -2.584, 8.026], [-8.029, -0.769, 8.222], [-7.554, 4.52, 8.222], [-2.886, 0.899, 8.183], [-10.162, 0.899, 8.183], [-5.84, 4.209, 8.942], [-6.316, -1.08, 8.942], [-4.634, 1.17, 8.854], [-11.911, 1.17, 8.854], [-8.69, -4.136, 8.789], [-8.215, 1.153, 8.789], [-9.929, -1.094, 8.963], [-2.652, -1.094, 8.963], [-11.702, -0.803, 9.644], [-4.425, -0.803, 9.644], [-6.49, 0.803, 9.644], [-6.966, -4.486, 9.644], [-9.334, -2.645, 9.865], [-8.858, 2.645, 9.865], [-1.824, -0.006, 10.434], [-9.109, -0.008, 10.48], [-4.208, 1.841, 10.653], [-11.497, 1.834, 10.678], [-6.251, 3.43, 10.672], [-6.696, -1.814, 10.71], [-2.446, 1.537, 11.317], [-9.762, 1.529, 11.374], [-8.423, -1.53, 11.409], [-7.981, 3.753, 11.352], [-12.132, -1.532, 11.378], [-4.873, -1.481, 11.443], [-6.067, 1.512, 11.407], [-6.493, -3.822, 11.463], [-10.38, -1.841, 12.115], [-3.101, -1.86, 12.124], [-8.267, -3.42, 12.134], [-7.824, 1.859, 12.143], [-5.501, 0.038, 12.477], [-12.728, -0.084, 12.418], [-5.218, 2.642, 12.967], [-5.667, -2.628, 13.024], [-8.116, -0.805, 13.224], [-7.619, 4.522, 13.111], [-2.811, 0.803, 13.093], [-10.107, 0.882, 13.28], [-13.642, -1.093, 13.907], [-6.352, -1.152, 14.079], [-4.467, 1.209, 13.973], [-11.824, 1.405, 14.344], [-8.72, -4.122, 13.829], [-8.272, 1.217, 13.837], [-9.985, -1.082, 13.766], [-2.644, -1.118, 13.797], [-11.467, -0.601, 14.883], [-4.324, -0.754, 14.546], [-6.794, 0.684, 14.861], [-6.97, -4.434, 14.538], [-9.596, -2.686, 14.771], [-8.657, 2.79, 14.877], [-21.83, 3.679, 16.148], [-20.233, 1.629, 16.179], [-18.705, -0.321, 16.359], [-23.845, 2.438, 16.649], [-22.254, 0.28, 16.557], [-20.766, -1.737, 16.6], [-19.167, -3.652, 16.763], [-24.808, -0.553, 16.41], [-23.198, -2.48, 16.411], [-21.635, -4.478, 16.443], [-27.213, -1.374, 16.216], [-17.825, 2.109, 16.224], [-16.285, 0.325, 16.425], [-14.023, -0.832, 18.105], [-19.291, 2.573, 18.099], [-17.767, 0.729, 18.148], [-16.353, -1.283, 18.137], [-21.764, 2.063, 18.013], [-20.231, 0.092, 18.019], [-18.782, -1.876, 18.068], [-23.932, 0.716, 18.122], [-22.386, -1.227, 18.182], [-20.877, -3.231, 18.238], [-26.329, -0.089, 18.107], [-24.705, -2.047, 18.143], [-23.134, -3.954, 18.182], [-21.721, 3.359, 19.925], [-20.225, 1.325, 19.925], [-18.729, -0.71, 19.925], [-24.034, 2.545, 19.925], [-22.537, 0.511, 19.925], [-21.041, -1.524, 19.925], [-19.544, -3.558, 19.925], [-24.849, -0.303, 19.925], [-23.353, -2.337, 19.925], [-21.857, -4.372, 19.925], [-27.162, -1.117, 19.925], [-17.913, 2.138, 19.925], [-16.416, 0.104, 19.925], [-14.512, -0.506, 21.943], [-19.817, 2.749, 21.943], [-18.321, 0.714, 21.943], [-16.824, -1.32, 21.943], [-22.129, 1.935, 21.943], [-20.633, -0.099, 21.943], [-19.137, -2.134, 21.943], [-24.441, 1.121, 21.943], [-22.945, -0.913, 21.943], [-21.449, -2.948, 21.943], [-26.754, 0.308, 21.943], [-25.257, -1.727, 21.943], [-23.761, -3.762, 21.943]]}, "structure_relaxed_by_DFT": {"cell_angstrom": [[-6.801, 5.29, 0.0], [-7.752, -5.29, 0.0], [0.0, 0.0, 27.443]], "elements": ["O", "O", "O", "O", "O", "O", "Ga", "Ga", "Ga", "Ga", "Ga", "Ga", "Ga", "Ga", "O", "O", "O", "O", "O", "O", "O", "O", "O", "O", "O", "O", "Ga", "Ga", "Ga", "Ga", "Ga", "Ga", "Ga", "Ga", "O", "O", "O", "O", "O", "O", "O", "O", "O", "O", "O", "O", "Ga", "Ga", "Ga", "Ga", "Ga", "Ga", "Ga", "Ga", "O", "O", "O", "O", "O", "O", "O", "O", "O", "O", "O", "O", "Ga", "Ga", "Ga", "Ga", "Ga", "Ga", "Ga", "Ga", "O", "O", "O", "O", "O", "O", "Fe", "Fe", "Fe", "Fe", "Fe", "Fe", "Fe", "Fe", "Fe", "Fe", "Fe", "Fe", "Fe", "Fe", "Fe", "Fe", "Fe", "Fe", "Fe", "Fe", "Fe", "Fe", "Fe", "Fe", "Fe", "Fe", "Fe", "Fe", "Fe", "Fe", "Fe", "Fe", "Fe", "Fe", "Fe", "Fe", "Fe", "Fe", "Fe", "Fe", "Fe", "Fe", "Fe", "Fe", "Fe", "Fe", "Fe", "Fe", "Fe", "Fe", "Fe", "Fe"], "positions_angstrom": [[-2.686, 0.122, 5.504], [-9.963, 0.122, 5.504], [-4.162, 2.652, 5.604], [-4.638, -2.638, 5.604], [-6.798, 3.568, 5.5], [-7.274, -1.722, 5.5], [-2.669, 1.766, 6.456], [-9.946, 1.766, 6.456], [-8.388, -0.619, 6.34], [-1.111, -0.619, 6.34], [-11.469, -0.894, 6.15], [-4.193, -0.894, 6.15], [-6.005, 2.159, 6.355], [-6.481, -3.13, 6.355], [-10.149, -1.77, 7.215], [-2.872, -1.77, 7.215], [-8.414, -3.926, 6.819], [-7.938, 1.364, 6.819], [-5.316, 0.319, 6.999], [-12.593, 0.319, 6.999], [-5.347, 2.706, 8.026], [-5.823, -2.584, 8.026], [-8.029, -0.769, 8.222], [-7.554, 4.52, 8.222], [-2.886, 0.899, 8.183], [-10.162, 0.899, 8.183], [-5.84, 4.209, 8.942], [-6.316, -1.08, 8.942], [-4.634, 1.17, 8.854], [-11.911, 1.17, 8.854], [-8.69, -4.136, 8.789], [-8.215, 1.153, 8.789], [-9.929, -1.094, 8.963], [-2.652, -1.094, 8.963], [-11.702, -0.803, 9.644], [-4.425, -0.803, 9.644], [-6.49, 0.803, 9.644], [-6.966, -4.486, 9.644], [-9.334, -2.645, 9.865], [-8.858, 2.645, 9.865], [-1.826, -0.006, 10.419], [-9.107, -0.005, 10.44], [-4.211, 1.836, 10.639], [-11.488, 1.832, 10.637], [-6.246, 3.442, 10.661], [-6.702, -1.81, 10.675], [-2.46, 1.528, 11.328], [-9.759, 1.525, 11.363], [-8.425, -1.529, 11.383], [-7.972, 3.756, 11.372], [-12.136, -1.531, 11.399], [-4.869, -1.495, 11.44], [-6.049, 1.507, 11.427], [-6.486, -3.82, 11.463], [-10.377, -1.858, 12.097], [-3.096, -1.861, 12.109], [-8.278, -3.418, 12.087], [-7.809, 1.853, 12.109], [-5.492, 0.015, 12.466], [-12.721, -0.07, 12.415], [-5.216, 2.637, 12.968], [-5.678, -2.656, 12.928], [-8.111, -0.797, 13.162], [-7.614, 4.534, 13.106], [-2.827, 0.793, 13.103], [-10.095, 0.853, 13.188], [-13.627, -1.087, 13.942], [-6.37, -1.189, 14.017], [-4.488, 1.197, 14.04], [-11.742, 1.39, 14.247], [-8.737, -4.102, 13.771], [-8.246, 1.183, 13.804], [-9.966, -1.121, 13.77], [-2.648, -1.127, 13.8], [-11.453, -0.69, 14.832], [-4.352, -0.829, 14.583], [-6.712, 0.737, 14.84], [-7.046, -4.452, 14.527], [-9.52, -2.692, 14.783], [-8.612, 2.768, 14.792], [-21.698, 3.351, 16.334], [-20.094, 1.421, 16.399], [-18.546, -0.637, 16.456], [-24.006, 2.382, 16.496], [-22.397, 0.362, 16.498], [-20.855, -1.579, 16.521], [-19.48, -3.531, 16.68], [-24.812, -0.22, 16.476], [-23.17, -2.212, 16.452], [-21.74, -4.364, 16.419], [-27.132, -1.261, 16.398], [-17.767, 2.087, 16.328], [-16.268, 0.123, 16.676], [-14.409, -0.544, 18.443], [-19.715, 2.737, 18.448], [-18.204, 0.745, 18.471], [-16.721, -1.352, 18.476], [-22.024, 1.932, 18.432], [-20.516, -0.073, 18.455], [-19.021, -2.111, 18.498], [-24.334, 1.084, 18.511], [-22.838, -0.921, 18.497], [-21.344, -2.95, 18.498], [-26.67, 0.256, 18.477], [-25.153, -1.744, 18.425], [-23.638, -3.731, 18.477], [-21.602, 3.35, 20.468], [-20.106, 1.316, 20.468], [-18.61, -0.718, 20.468], [-23.914, 2.537, 20.468], [-22.418, 0.502, 20.468], [-20.922, -1.532, 20.468], [-19.425, -3.567, 20.468], [-24.73, -0.312, 20.468], [-23.234, -2.346, 20.468], [-21.738, -4.381, 20.468], [-27.042, -1.125, 20.468], [-17.794, 2.13, 20.468], [-16.297, 0.095, 20.468], [-14.393, -0.515, 22.487], [-19.698, 2.74, 22.487], [-18.202, 0.706, 22.487], [-16.705, -1.329, 22.487], [-22.01, 1.926, 22.487], [-20.514, -0.108, 22.487], [-19.018, -2.143, 22.487], [-24.322, 1.112, 22.487], [-22.826, -0.922, 22.487], [-21.33, -2.956, 22.487], [-26.634, 0.299, 22.487], [-25.138, -1.736, 22.487], [-23.642, -3.77, 22.487]]}, "notes_on_the_results": {"warnings": ["Relaxed from where they part, the two sides would give 2.27 J/m². The work to part is less, since a side lies lower when it's relaxed as it was first made."]}, "run_times": ["search of a film's placings with PET-MAD (132 atoms): 200 s on 16 vCPUs (AMD EPYC).", "r²SCAN+rVV10 relaxation of a slab (132 atoms): 924 s on 60 vCPUs (Intel Xeon).", "r²SCAN+rVV10 relaxation of a slab, 5 runs (52 to 80 atoms): 124 to 502 s each on 16 vCPUs (AMD EPYC, Intel Xeon).", "r²SCAN+rVV10 levels of a slab (132 atoms): 106 s on 60 vCPUs (AMD EPYC)."]}